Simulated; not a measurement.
{"formula": "CdZnSe2", "space_group": "R3m", "property": "Seebeck coefficient against doping and temperature", "of": {"carriers": "electrons"}, "method": {"name": "Boltzmann equation at a constant relaxation time, on HSE06's bands with spin–orbit coupling, as our own script fitted them to its levels and r²SCAN's", "program": "The DFT code and BoltzTraP2 26.3.1"}, "notes": ["BoltzTraP2 interpolated the bands from 151 k-points that symmetry leaves distinct, and misses further points near the edges by about 1 meV.", "Each mass is that of one parabolic band with as many electrons and the same conductivity or Seebeck coefficient.", "The values without an axis are for grains of all orientations side by side.", "While one sign of carrier conducts, the coefficient depends on how the relaxation time changes with energy, and not on its length. The second set of values has scattering in proportion to the density of states, which in doped crystals missed measurements by more, nearly always falling short, and sometimes had the wrong sign.", "The highest power factor is sought among the dopings of 10¹⁷ to 10²¹ per cm³ that give the coefficient the carriers' own sign, and leave the Fermi level within 0.5 eV of the gap.", "Doping only moves the Fermi level in the static crystal's bands, which is crude at 10²¹ per cm³. Phonon drag and polarons are left out, and whether the crystal can be so doped or so heated isn't calculated.", "The remaining notes are on the crystal's structure and ground state.", "The gap in r²SCAN+rVV10 is typically 20 to 30% too narrow, by our tests."], "caution": "Some of these results are doubtful; see the notes after them.", "structure": {"cell": {"a": 4.135, "c": 20.51}, "sites": [["Cd", "3a", 0, 0, 0], ["Zn", "3a", 0, 0, 0.4974], ["Se", "3a", 0, 0, 0.1282], ["Se", "3a", 0, 0, 0.6161]], "relaxed_in": "r²SCAN+rVV10", "starting_structure": "a calculated one from the Materials Project"}, "values": {"net_doping_per_cm3": [1e+18, 1e+19, 1e+20, 1e+21], "seebeck_coefficient_microvolt_per_K": {"300 K": [-230, -80, -22, null], "600 K": [-319, -142, -43, null], "900 K": [-375, -189, -64, null]}, "seebeck_coefficient_with_scattering_by_density_of_states_microvolt_per_K": {"300 K": [-182, -47, -6, null], "600 K": [-264, -95, -12, null], "900 K": [-316, -133, -21, null]}, "seebeck_coefficient_by_axis_microvolt_per_K": {"a": {"300 K": [-230, -80, -22, null], "600 K": [-319, -142, -43, null], "900 K": [-375, -189, -64, null]}, "c": {"300 K": [-230, -80, -21, null], "600 K": [-319, -142, -43, null], "900 K": [-375, -189, -64, null]}}, "conductivity_over_relaxation_time_1e18_per_ohm_m_s": {"300 K": [0.22, 2.0, 14, null], "600 K": [0.2, 1.9, 14, null], "900 K": [0.19, 1.8, 13, null]}, "conductivity_over_relaxation_time_by_axis_1e18_per_ohm_m_s": {"a": {"300 K": [0.22, 2.0, 14, null], "600 K": [0.2, 1.9, 14, null], "900 K": [0.19, 1.8, 14, null]}, "c": {"300 K": [0.21, 1.9, 14, null], "600 K": [0.2, 1.9, 14, null], "900 K": [0.18, 1.8, 13, null]}}, "undoped_seebeck_coefficient_microvolt_per_K": {"900 K": -648}, "undoped_seebeck_coefficient_with_scattering_by_density_of_states_microvolt_per_K": {"900 K": -894}, "undoped_seebeck_coefficient_by_axis_microvolt_per_K": {"a": {"900 K": -584}, "c": {"900 K": -795}}, "undoped_conductivity_over_relaxation_time_1e18_per_ohm_m_s": {"900 K": 0.00021}, "undoped_conductivity_over_relaxation_time_by_axis_1e18_per_ohm_m_s": {"a": {"900 K": 0.00022}, "c": {"900 K": 0.00019}}, "undoped_carriers_of_each_sign_per_cm3": {"900 K": 930000000000000.0}, "fermi_level_above_the_conduction_band_bottom_eV": {"300 K": [0.0, 0.12, 0.49, null], "600 K": [-0.06, 0.1, 0.48, null], "900 K": [-0.14, 0.07, 0.47, null]}, "conductivity_mass_in_electron_masses": {"300 K": [0.13, 0.14, 0.2, null], "600 K": [0.14, 0.15, 0.2, null], "900 K": [0.15, 0.16, 0.21, null]}, "seebeck_mass_in_electron_masses": {"300 K": [0.12, 0.13, 0.15, null], "600 K": [0.13, 0.13, 0.16, null], "900 K": [0.13, 0.14, 0.16, null]}, "highest_power_factor_over_relaxation_time_1e10_W_per_m_K2_s": {"300 K": 1.4, "600 K": 3.8, "900 K": 6.9}, "doping_at_that_power_factor_per_cm3": {"300 K": 4e+18, "600 K": 1e+19, "900 K": 2e+19}, "seebeck_coefficient_at_that_power_factor_microvolt_per_K": {"300 K": -135, "600 K": -135, "900 K": -135}, "gap_of_these_bands_eV": 1.59}, "ground_state": {"method": "r²SCAN+rVV10", "program": "dft", "energy_above_hull_meV_per_atom": 27, "magnetic_order": "none"}, "notes_on_the_results": {"notes": ["The bands are r²SCAN's, corrected by a fit to HSE06's own levels at 53 k-points. Near the edges the fit misses a point that is left out of it by about 1 meV, on average.", "The bands have a gap of 1.59 eV, against a gap of 1.11 eV in r²SCAN with spin–orbit coupling.", "Within 0.3 eV of their bottom, the conduction bands have minima at Γ (one valley).", "The undoped values hang on the gap, and the coefficient above all on the assumption that electrons and holes have the same relaxation time. At 900 K they hold only for a perfect crystal, since a real one's defects can outnumber so few carriers. At 900 K the coefficient can be tens of μV/K off, since the sums count no state over 18 kT from the Fermi level. At 300 and 600 K the gap is too wide for the sums to give them.", "A null Seebeck coefficient at one doping is where the Fermi level would lie over 0.5 eV beyond the gap, which wasn't calculated.", "The remaining notes are on the crystal's structure and ground state.", "Another structure of this formula, one built by analogy in space group I-42d, lies 23 meV per atom below the crystal."], "on_the_method": {"known_error": "In our only tests with gaps over 1 eV in r²SCAN, on three oxides and TiCoSb, whose gaps reach 2.2 eV, it fell short of all 14 measured coefficients, typically by a third."}}, "run_times": {"this_property": ["r²SCAN single point, 2 runs (4 atoms): 5 s (108 k-points) and 7 s (392 k-points) on 4 vCPUs (AMD EPYC).", "r²SCAN single point with band energies, 2 runs (4 atoms, 108 k-points): 4 s (bands at 3 k-points) and 7 s (bands at 68 k-points) on 4 vCPUs (AMD EPYC).", "r²SCAN+SOC single point with band energies, 5 runs (4 atoms, 108 k-points): from 15 s (bands at 18 k-points) to 30 s (bands at 74 k-points) on 4 vCPUs (AMD EPYC), summing to 1.8 min.", "Gaussian-process model of a hybrid's correction to the bands, 3 runs: 2 s each on 4 vCPUs (AMD EPYC), summing to 6 s.", "HSE06+SOC single point with band energies, 2 runs (4 atoms, 64 k-points, light settings): 71 s (bands at 19 k-points) and 77 s (bands at 24 k-points) on 16 vCPUs (AMD EPYC).", "BoltzTraP2, band interpolation and Boltzmann transport (4 atoms, 10 bands, 151 irreducible k-points): 21 s on 4 vCPUs (AMD EPYC).", "BoltzTraP2, band interpolation and search for valleys (4 atoms, 10 bands, 151 irreducible k-points): 19 s on 4 vCPUs (AMD EPYC).", "Together these used 51 vCPU-minutes."]}}